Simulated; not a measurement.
{"formula": "Ca2ZnAs2", "space_group": "Cmc2_1", "property": "spin–orbit splittings at the band edges", "method": {"name": "r²SCAN with spin–orbit coupling", "program": "our DFT code", "known_error": "In our tests on 11 semiconductors with no atom heavier than tellurium, r²SCAN's split-off energies were typically 5% under the measured ones (in Carrier and Wei, arXiv:cond-mat/0403409), while its gaps are usually too narrow, and its spin splittings have had only one test against measurement (Sakano et al., arXiv:1205.3005)."}, "notes": ["The bands, and so the gap, were made self-consistent with spin–orbit coupling, with no atom moved.", "Coordinates of k are in the reciprocal axes of the conventional cell.", "The remaining notes are on the crystal's structure and ground state.", "The gap in r²SCAN is typically 20 to 30% too narrow, by our tests."], "caution": "The crystal's structure or ground state is in some doubt; see the notes after the results.", "structure": {"cell": {"a": 4.188, "b": 15.888, "c": 7.13}, "sites": [["Ca", "4a", 0, 0.0303, 0], ["Ca", "4a", 0, 0.2037, 0.3334], ["Zn", "4a", 0, 0.4063, 0.1542], ["As", "4a", 0, 0.1706, 0.7426], ["As", "4a", 0, 0.4361, 0.7914]], "relaxed_in": "r²SCAN", "starting_structure": "a calculated one, made by putting other elements into a structure from the Materials Project or the Crystallography Open Database and relaxing it with the learned potential PET-OMat"}, "values": {"r²SCAN_gap_without_the_coupling_eV": 1.24, "r²SCAN_gap_with_the_coupling_eV": 1.18, "valence_top_at": "Γ", "conduction_bottom_at": "zone-boundary point k = (0, 1, 0)", "valence_split_off_energy_eV": 0.24, "valence_spin_splitting_meV": 0, "valence_spin_splitting_coefficient_α_eV_Å": 0.15, "conduction_spin_splitting_meV": 0, "conduction_spin_splitting_coefficient_α_eV_Å": "under 0.05"}, "ground_state": {"method": "r²SCAN", "program": "our DFT code", "energy_above_hull_meV_per_atom": 0, "magnetic_order": "none"}, "notes_on_the_results": {"notes": ["Without the coupling, the valence edge at Γ has three levels within 135 meV. With it, the second pair of levels there lies 81 meV lower than the first, and the third 299 meV lower. That fits one threefold level which the crystal field has split, with a split-off energy of 239 meV, though the levels' orbitals weren't examined.", "Without the coupling, the conduction edge isn't a threefold level that lies clear of the other bands, so it gets no split-off energy.", "Spins at the valence edge: the band's two branches lie within 1 meV of each other. Near Γ they part by 2αk, with a linear coefficient α of 0.15 eV Å along [0 1 0], 0.09 along [1 0 0], and next to nothing at right angles to both. The spins turn the opposite way to k as k goes round the point, in Dresselhaus's pattern. Their component along any one axis makes up at most 70% of their squared length, with each direction of k weighted by its splitting squared. Rashba's pattern makes up 4% of the spins' squared length, with the same weights.", "Spins at the conduction edge: the band's two branches lie within 1 meV of each other. Near the zone-boundary point k = (0, 1, 0) they have no splitting that is linear in k, or one with a coefficient under 0.05 eV Å. The fit gives about 0.048, which is too small to be resolved here.", "The remaining notes are on the crystal's structure and ground state.", "Only estimates put some other structures of this formula higher, so one may still be lower. They rest partly on a stored DFT result in ABINIT's r²SCAN, shifted by a fit to the scale of our DFT code's r²SCAN, and partly on a structure that a learned potential relaxed, and DFT didn't."]}, "run_times": {"this_property": ["Our DFT code, r²SCAN+SOC single point with band energies (10 atoms, 48 k-points, with a search for the band edges over many further k-points): 47 s on 16 vCPUs (AMD EPYC)."]}}